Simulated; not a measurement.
{"formula": "HfCr2", "space_group": "Fd-3m", "property": "electric field gradients and quadrupole couplings", "method": {"name": "r²SCAN", "program": "dft", "known_error": "In our tests on 74 crystals, none a known magnet or with a U, 83 quadrupole couplings lay typically 10% from the measured ones, but small ones can be far off, and in four salts with nearly degenerate d orbitals Fe's Mössbauer splittings were mostly 1.6 to 3 times too large."}, "notes": ["The gradients are for atoms at rest. Vzz is the tensor's principal value of largest size. A coupling is the size of eQVzz/h, for the isotope's tabulated quadrupole moment Q (Stone, IAEA, INDC(NDS)-0833, 2021).", "Spin–orbit coupling is left out, which can move the gradients at and beside Hf. In our tests it moved some heavy elements' by next to nothing, and Bi's in Bi₂Se₃ by over half.", "The gradients are those of the magnetic state, whose order, uneven filling of the orbitals or slight distortion can give a site a gradient or an asymmetry that the structure's symmetry forbids. Where it makes a site's atoms differ, the largest is given. An NQR line leaves out the hyperfine field of that order, which would split it.", "The remaining notes are on the crystal's structure and ground state.", "r²SCAN puts the magnetic metals Cr, Fe and Co too low in energy beside many of their compounds, so one that has been made can seem unstable, most of all where that element is among its competing phases.", "r²SCAN can give a metal moments that are too large, or that the real one lacks, and can choose the wrong order."], "caution": "Some of these results are doubtful; see the notes after them.", "structure": {"origin_choice": 2, "cell": {"a": 7.224}, "sites": [["Hf", "8a", 0.125, 0.125, 0.125], ["Cr", "16d", 0.5, 0.5, 0.5]], "relaxed_in": "r²SCAN", "starting_structure": "a calculated one from the Materials Project"}, "values": {"sites": {"Hf": {"Vzz_1e21_V_per_m2": 4.69, "asymmetry": 0.78, "isotope": "177Hf", "quadrupole_coupling_size_MHz": 383, "highest_NQR_line_MHz": 76.6}, "Cr": {"Vzz_1e21_V_per_m2": -1.51, "asymmetry": 0.83, "Vzz_axis": "at 68° to its shortest bond (to Cr)", "isotope": "53Cr", "quadrupole_coupling_size_MHz": 5.49, "highest_NQR_line_MHz": 3.05}}}, "ground_state": {"method": "r²SCAN", "program": "dft", "energy_above_hull_meV_per_atom": 85, "magnetic_order": "antiferromagnetic"}, "notes_on_the_results": {"notes": ["By Löwdin's projections, Cr's d orbitals hold 5.13 electrons, and dxy + dx²−y² − (dxz + dyz)/2 − dz² is −0.02, with z along the axis of Vzz. These counts move charge from anions to cations, so they compare only between sites with like neighbours, and to about 0.03 electron. A positive imbalance makes Vzz more positive, but uneven p orbitals, which aren't counted, often outweigh it.", "At Hf, a coarser mesh of k-points may change the gradient by up to a quarter, or by 0.04 × 10²¹ V/m² where it is small.", "Where the asymmetry is near 1, Vzz's sign and axis say little.", "The remaining notes are on the crystal's structure and ground state.", "In its magnetic order, a distortion strains the crystal by up to 2.7% and shifts atoms by up to 0.03 Å, which is averaged out in the structure that is given."]}, "run_times": {"this_property": ["r²SCAN single point with electric field gradients, 2 runs (12 atoms, spin-polarised): 31 s (490 k-points) and 55 s (972 k-points) on 16 vCPUs (AMD EPYC).", "r²SCAN single point (12 atoms, 490 k-points, spin-polarised): 40 s on 16 vCPUs (AMD EPYC).", "Together these used 34 vCPU-minutes."]}}